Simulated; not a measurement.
{"material": "amorphous Sb₃₇Ge₂₁Te₄₂", "family": "selector and phase-change alloys", "design": {"base": "Te", "second": "Ge", "second_percent": 21, "third": "Sb", "third_percent": 37, "fourth": null, "fourth_percent": 0}, "nominal_atomic_percent": {"Ge": 21.0, "Sb": 37.0, "Te": 42.0}, "method": "A learned potential (a NEP) cooled 6 melts of about 100 atoms (starting temperature 1200 K) at 0.7 to 2.1 K/ps, under 0.3 GPa, and another, PET-MAD, annealed them. r²SCAN+rVV10 then relaxed each glass's atoms and volume at 0 K. The melts were cooled under a load, which was chosen to bring six trial glasses near their measured densities. So fast a quench leaves more disorder than a real glass has, and the composition may really crystallise or unmix. The cells were relaxed in r²SCAN+rVV10 at one k-point, without spin, first by VASP and then more tightly by our DFT code, which moved a cell's atoms by up to 1.64 Å. The density, the neighbours, the spectrum and HSE06's levels are our DFT code's, of the cells as it left them. The moduli, the formation energy and any dielectric constant are VASP's, of the cells as VASP had left them. A cell counts as relaxed if no force is over 0.15 eV/Å. A learned potential proposes how the ions follow a strain or a field, and directions in which it slides are pinned. That can leave one cell's modulus a fifth too high. The moduli are Voigt's averages, an upper bound. Neighbours are counted within 0.4 Å of the sum of their covalent radii but not across four-membered rings, and their means are over the atoms. The mean bond length averages each kind of bond's median. The formation energy is from the elements' crystals and molecules, whose runs had their own cutoff and k-meshes, with no correction. The electrons' responses are plain r²SCAN's. The spectrum is our DFT code's, of independent electrons on a 2×2×2 mesh, with the empty bands raised by HSE06's shift. Tauc's line is fitted where α is 100,000 to 400,000 per cm. The index is at 1550 nm, from that spectrum alone. The index leaves out the defects' absorption, below the Tauc gap or under 0.25 eV in r²SCAN. A nearly gapless cell's index can be a fifth from the others'. In plain r²SCAN the mean gap of the cells is 0.43 eV at Γ, but 0.19 eV on the spectrum's mesh, so a gap at Γ can overstate a cell's band gap.", "check_against_measurements": {"summary": "Against measurements on chalcogenide films and glasses, this method's mean error, and its root-mean-square error in a change, were: density 3% low and 4% (32 cases, and 1 with no value); Young's modulus 14% low and 20% (32 cases); index 7% high and 11% (18 cases); dielectric constant κ 4% high and 24% (8 cases, and 2 with no value); Tauc gap 22% low and 29% (27 cases). Over amorphous materials of all sorts, they were 1% high and 2% for 50 bond lengths, and 1% high and 13% for 53 coordination numbers. Between like materials the Tauc gap did no better than predicting no change. There were too few cases to judge dielectric constant κ. No formation energy or thermal conductivity was compared. The check didn't have our DFT code's relaxation, spectra and levels, so the errors with those are untested.", "properties": {"density": {"bar": "met", "least_change_taken_as_resolved": "10%"}, "Young's modulus": {"bar": "missed, with an error in a change of 20%, against a bar of 13% and 44% for predicting no change", "least_change_taken_as_resolved": "22%"}, "refractive index": {"bar": "missed, with an error in a change of 11%, against a bar of 3.5% and 22% for predicting no change", "least_change_taken_as_resolved": "13%"}, "mean bond length": {"bar": "missed, with an error in a change of 2.7% among films, against a bar of 2% and 22% for predicting no change", "least_change_taken_as_resolved": "4%"}, "mean coordination number": {"bar": "missed, with an error in a change of 13% (15% among films), against a bar of 10% and 69% for predicting no change", "least_change_taken_as_resolved": "17%"}}, "failed": {"Tauc gap, between like materials": "an error in a change of 29%, against a bar of 9% and 24% for predicting no change"}}, "density_g_per_cm3": {"mean": 5.798, "standard_error": 0.026, "cells": 6}, "youngs_modulus_gpa": null, "refractive_index": {"mean": 5.248, "standard_error": 0.072, "cells": 6}, "tauc_gap_ev": {"mean": 0.404, "standard_error": 0.044, "cells": 6}, "mean_coordination": {"mean": 2.933, "standard_error": 0.02, "cells": 6}, "mean_bond_length_angstrom": {"mean": 2.794, "standard_error": 0.009, "cells": 6}, "formation_energy_ev_per_atom": {"mean": 0.061, "standard_error": 0.003, "cells": 6}, "reuss_lower_bound_on_youngs_modulus_gpa": null, "neighbours": {"Ge": {"Ge": {"number": 0.619, "median_distance_angstrom": 2.488}, "Sb": {"number": 0.889, "median_distance_angstrom": 2.707}, "Te": {"number": 2.135, "median_distance_angstrom": 2.69}}, "Sb": {"Ge": {"number": 0.505, "median_distance_angstrom": 2.707}, "Sb": {"number": 1.351, "median_distance_angstrom": 2.923}, "Te": {"number": 1.383, "median_distance_angstrom": 2.892}}, "Te": {"Ge": {"number": 1.067, "median_distance_angstrom": 2.69}, "Sb": {"number": 1.218, "median_distance_angstrom": 2.892}, "Te": {"number": 0.024, "median_distance_angstrom": 2.861}}}, "spectrum": {"note": "Near and below the gap it includes the defect states that so fast a quench leaves. There one cell's transition can dominate, and so coarse a mesh can exaggerate it. Points that those lowest transitions dominate are left out.", "photon_energy_ev": [0.9, 1.4, 1.9, 2.4, 2.9, 3.4], "epsilon_2": [11.779, 17.237, 21.074, 21.7, 20.45, 17.807]}, "each_cells_hse06_gap_between_levels_at_gamma_ev": [0.629, 0.614, 0.618, 0.636, 0.539, 0.637], "hse06_shift_of_the_spectrum_ev": 0.224, "each_cells_refractive_index": [5.47, 4.951, 5.309, 5.358, 5.202, 5.211], "notes_on_the_results": {"why_null": "Values of youngs_modulus_gpa and reuss_lower_bound_on_youngs_modulus_gpa that aren't known to be sound are left out.", "remarks": ["2 of the 6 melts showed Bragg peaks at first, and ended amorphous only when cooled again, faster.", "Cell 1 gave no response to a field. As VASP had left it, its gap in r²SCAN is under 0.25 eV on the spectrum's finer mesh, which is too narrow for a finite field, and its response is left out.", "Cell 2 gave no response to a field. As VASP had left it, its gap in r²SCAN is under 0.25 eV, which is too narrow for a finite field.", "Cell 3 gave no response to a field. As VASP had left it, its gap in r²SCAN is under 0.25 eV, which is too narrow for a finite field.", "Cell 4 gave no response to a field. The electrons didn't reach self-consistency.", "HSE06's highest filled and lowest empty levels at Γ may be a defect's.", "HSE06's shift is how much further apart it puts the six levels on each side of the gap, on average, than r²SCAN does.", "Tauc's line is fitted to the cells' mean r²SCAN spectrum of independent electrons, raised by HSE06's shift, where α is 100,000 to 400,000 cm⁻¹.", "The cells that have a spectrum have a mean density of 5.798 g/cm³.", "These cells' mean spectrum absorbs at the index's wavelength (α is about 90,000 cm⁻¹), so that figure is the real part."]}, "run_times": ["melt and quench on a learned NEP in LAMMPS, and an anneal on PET-MAD-S 1.6, 6 runs (98 to 102 atoms): 804 to 1,618 s each on 4 vCPUs (AMD EPYC, Intel Xeon).", "r²SCAN+rVV10 relaxation in our DFT code, 6 runs (98 to 102 atoms): 94 to 292 s each on 8 vCPUs (AMD EPYC).", "r²SCAN optical spectrum and HSE06 levels in our DFT code, 6 runs (98 to 102 atoms): 102 to 188 s each on 16 vCPUs (AMD EPYC, Intel Xeon)."]}